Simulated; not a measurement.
{"formula": "La8Cu2Al", "space_group": "C2/m", "property": "electric field gradients and quadrupole couplings", "method": {"name": "r²SCAN", "program": "dft", "known_error": "In our tests on 74 crystals, 83 quadrupole couplings of various elements lay typically 10% from the measured ones, and within 25% four times in five, though small ones can be far off."}, "notes": ["The gradients are for atoms at rest. Vzz is the tensor's principal value of largest size. A coupling is the size of eQVzz/h, for the isotope's tabulated quadrupole moment Q (Stone, IAEA, INDC(NDS)-0833, 2021). A site's number counts its element's sites in the structure's order."], "caution": "Some of these results are doubtful; see the notes after them.", "values": {"sites": {"La1": {"Vzz_1e21_V_per_m2": -8.59, "asymmetry": 0.66, "isotope": "139La", "quadrupole_coupling_size_MHz": 42.8, "highest_NQR_line_MHz": 8.75}, "La2": {"Vzz_1e21_V_per_m2": -8.96, "asymmetry": 0.75, "isotope": "139La", "quadrupole_coupling_size_MHz": 44.6, "highest_NQR_line_MHz": 9.0}, "La3": {"Vzz_1e21_V_per_m2": 5.84, "asymmetry": 0.71, "isotope": "139La", "quadrupole_coupling_size_MHz": 29.1, "highest_NQR_line_MHz": 5.9}, "La4": {"Vzz_1e21_V_per_m2": -12.7, "asymmetry": 0.36, "isotope": "139La", "quadrupole_coupling_size_MHz": 63.0, "highest_NQR_line_MHz": 13.3}, "Cu": {"Vzz_1e21_V_per_m2": -3.29, "asymmetry": 0.6, "Vzz_axis": "along b", "isotope": "63Cu", "quadrupole_coupling_size_MHz": 17.5, "highest_NQR_line_MHz": 9.28}, "Al": {"Vzz_1e21_V_per_m2": -1.36, "asymmetry": 0.49, "isotope": "27Al", "quadrupole_coupling_size_MHz": 4.84, "highest_NQR_line_MHz": 1.39}}}, "structure": {"cell": {"a": 18.598, "b": 5.163, "c": 7.515, "beta": 112.53}, "sites": [["La", "4i", 0.088, 0, 0.4709], ["La", "4i", 0.1775, 0, 0.9975], ["La", "4i", 0.3105, 0, 0.6735], ["La", "4i", 0.4718, 0, 0.2304], ["Cu", "4i", 0.325, 0, 0.3024], ["Al", "2a", 0, 0, 0]], "relaxed_in": "r²SCAN", "starting_structure": "a calculated one from the Alexandria database"}, "ground_state": {"method": "r²SCAN", "program": "dft", "energy_above_hull_meV_per_atom": 24, "magnetic_order": "none"}, "notes_on_the_results": {"notes": ["By Löwdin's projections, Cu's d orbitals hold 9.65 electrons, and dxy + dx²−y² − (dxz + dyz)/2 − dz² is 0.00, with z along the axis of Vzz. These counts move charge from anions to cations, so they compare only between sites with like neighbours, and to about 0.03 electron. A positive imbalance makes Vzz more positive, but uneven p orbitals, which aren't counted, often outweigh it.", "At La1, La2, La3, La4 and Al, a coarser mesh of k-points may change the gradient by up to a quarter, or by 0.04 × 10²¹ V/m² where it is small.", "The remaining notes are on the crystal's structure and ground state.", "The crystal's relaxation moved far from the starting structure."]}, "run_times": {"this_property": ["r²SCAN single point with electric field gradients, 2 runs (11 atoms): 12 s (300 k-points) and 20 s (560 k-points) on 16 vCPUs (AMD EPYC).", "r²SCAN single point (11 atoms, 300 k-points): 24 s on 16 vCPUs (AMD EPYC).", "Together these used 15 vCPU-minutes."]}}